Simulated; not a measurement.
{"formula": "C16H15BrN2S2", "space_group": "P-1", "property": "electric field gradients and quadrupole couplings", "method": {"name": "r²SCAN+rVV10", "program": "dft", "known_error": "In our tests on 74 crystals, 83 quadrupole couplings of various elements lay typically 10% from the measured ones, and within 25% four times in five, though small ones can be far off."}, "notes": ["The gradients are for atoms at rest. Vzz is the tensor's principal value of largest size. A coupling is the size of eQVzz/h, for the isotope's tabulated quadrupole moment Q (Stone, IAEA, INDC(NDS)-0833, 2021). A site's number counts its element's sites in the structure's order.", "Our tests had no ²H, and no ¹⁴N in a molecule. Where water or a CH₃, NH₃ or NH₄ group turns, a measured coupling is an average, and can be far smaller.", "The remaining notes are on the crystal's structure and ground state.", "In a crystal of molecules, the gap in r²SCAN+rVV10 was typically 35 to 45% narrower than by G₀W₀ in our tests."], "caution": "Some of these results are doubtful; see the notes after them.", "structure": {"cell": {"a": 7.264, "b": 7.456, "c": 14.111, "alpha": 93.76, "beta": 97.33, "gamma": 102.34}, "sites": [["C", "2i", 0.014, 0.3632, 0.1411], ["C", "2i", 0.0249, 0.2318, 0.9783], ["C", "2i", 0.0509, 0.4337, 0.2446], ["C", "2i", 0.0619, 0.9824, 0.3036], ["C", "2i", 0.0994, 0.0699, 0.3956], ["C", "2i", 0.1366, 0.6064, 0.7139], ["C", "2i", 0.1602, 0.6768, 0.9127], ["C", "2i", 0.1602, 0.8828, 0.1517], ["C", "2i", 0.209, 0.9741, 0.249], ["C", "2i", 0.2739, 0.8266, 0.0887], ["C", "2i", 0.2894, 0.5395, 0.7775], ["C", "2i", 0.2866, 0.151, 0.4379], ["C", "2i", 0.3354, 0.6417, 0.8785], ["C", "2i", 0.3948, 0.0604, 0.2909], ["C", "2i", 0.434, 0.1471, 0.3837], ["C", "2i", 0.4278, 0.6736, 0.4136], ["H", "2i", 0.0182, 0.924, 0.565], ["H", "2i", 0.0838, 0.0797, 0.7275], ["H", "2i", 0.1153, 0.5385, 0.6411], ["H", "2i", 0.1112, 0.5827, 0.2531], ["H", "2i", 0.1546, 0.3678, 0.2834], ["H", "2i", 0.1806, 0.7553, 0.7095], ["H", "2i", 0.2391, 0.3921, 0.7831], ["H", "2i", 0.3577, 0.7879, 0.4226], ["H", "2i", 0.3708, 0.561, 0.4548], ["H", "2i", 0.4025, 0.5599, 0.9281], ["H", "2i", 0.4204, 0.5568, 0.7452], ["H", "2i", 0.4045, 0.6243, 0.3378], ["H", "2i", 0.439, 0.7725, 0.8799], ["H", "2i", 0.4197, 0.7894, 0.5868], ["H", "2i", 0.5125, 0.0603, 0.2511], ["N", "2i", 0.0277, 0.1568, 0.892], ["N", "2i", 0.1536, 0.7531, 0.0049], ["S", "2i", 0.1919, 0.3134, 0.0784], ["S", "2i", 0.3183, 0.2497, 0.5569], ["Br", "2i", 0.4647, 0.1674, 0.8969]], "relaxed_in": "r²SCAN+rVV10", "starting_structure": "a measured one from the Crystallography Open Database"}, "values": {"sites": {"C1": {"Vzz_1e21_V_per_m2": -2.1, "asymmetry": 0.83}, "C2": {"Vzz_1e21_V_per_m2": 1.67, "asymmetry": 0.37}, "C3": {"Vzz_1e21_V_per_m2": 1.06, "asymmetry": 0.43}, "C4": {"Vzz_1e21_V_per_m2": 3.01, "asymmetry": 0.09}, "C5": {"Vzz_1e21_V_per_m2": 2.37, "asymmetry": 0.26}, "C6": {"Vzz_1e21_V_per_m2": 0.64, "asymmetry": 0.98}, "C7": {"Vzz_1e21_V_per_m2": -2.48, "asymmetry": 0.89}, "C8": {"Vzz_1e21_V_per_m2": -1.3, "asymmetry": 0.33}, "C9": {"Vzz_1e21_V_per_m2": 2.26, "asymmetry": 0.52}, "C10": {"Vzz_1e21_V_per_m2": 3.39, "asymmetry": 0.64}, "C11": {"Vzz_1e21_V_per_m2": 0.75, "asymmetry": 0.97}, "C12": {"Vzz_1e21_V_per_m2": -2.54, "asymmetry": 0.42}, "C13": {"Vzz_1e21_V_per_m2": 1.06, "asymmetry": 0.22}, "C14": {"Vzz_1e21_V_per_m2": 2.8, "asymmetry": 0.04}, "C15": {"Vzz_1e21_V_per_m2": 2.24, "asymmetry": 0.2}, "C16": {"Vzz_1e21_V_per_m2": 2.62, "asymmetry": 0.1}, "H1": {"Vzz_1e21_V_per_m2": 2.86, "asymmetry": 0.07, "isotope": "2H", "quadrupole_coupling_size_MHz": 0.198, "highest_NQR_line_MHz": 0.151}, "H2": {"Vzz_1e21_V_per_m2": 2.87, "asymmetry": 0.05, "isotope": "2H", "quadrupole_coupling_size_MHz": 0.199, "highest_NQR_line_MHz": 0.151}, "H3": {"Vzz_1e21_V_per_m2": 2.74, "asymmetry": 0.02, "isotope": "2H", "quadrupole_coupling_size_MHz": 0.19, "highest_NQR_line_MHz": 0.143}, "H4": {"Vzz_1e21_V_per_m2": 2.69, "asymmetry": 0.01, "isotope": "2H", "quadrupole_coupling_size_MHz": 0.186, "highest_NQR_line_MHz": 0.14}, "H5": {"Vzz_1e21_V_per_m2": 2.71, "asymmetry": 0.03, "isotope": "2H", "quadrupole_coupling_size_MHz": 0.187, "highest_NQR_line_MHz": 0.142}, "H6": {"Vzz_1e21_V_per_m2": 2.73, "asymmetry": 0.02, "isotope": "2H", "quadrupole_coupling_size_MHz": 0.189, "highest_NQR_line_MHz": 0.142}, "H7": {"Vzz_1e21_V_per_m2": 2.71, "asymmetry": 0.03, "isotope": "2H", "quadrupole_coupling_size_MHz": 0.187, "highest_NQR_line_MHz": 0.142}, "H8": {"Vzz_1e21_V_per_m2": 2.76, "asymmetry": 0.02, "isotope": "2H", "quadrupole_coupling_size_MHz": 0.191, "highest_NQR_line_MHz": 0.144}, "H9": {"Vzz_1e21_V_per_m2": 2.72, "asymmetry": 0.03, "isotope": "2H", "quadrupole_coupling_size_MHz": 0.188, "highest_NQR_line_MHz": 0.142}, "H10": {"Vzz_1e21_V_per_m2": 2.72, "asymmetry": 0.02, "isotope": "2H", "quadrupole_coupling_size_MHz": 0.188, "highest_NQR_line_MHz": 0.142}, "H11": {"Vzz_1e21_V_per_m2": 2.77, "asymmetry": 0.02, "isotope": "2H", "quadrupole_coupling_size_MHz": 0.192, "highest_NQR_line_MHz": 0.145}, "H12": {"Vzz_1e21_V_per_m2": 2.84, "asymmetry": 0.05, "isotope": "2H", "quadrupole_coupling_size_MHz": 0.196, "highest_NQR_line_MHz": 0.15}, "H13": {"Vzz_1e21_V_per_m2": 2.7, "asymmetry": 0.03, "isotope": "2H", "quadrupole_coupling_size_MHz": 0.187, "highest_NQR_line_MHz": 0.141}, "H14": {"Vzz_1e21_V_per_m2": 2.91, "asymmetry": 0.09, "isotope": "2H", "quadrupole_coupling_size_MHz": 0.201, "highest_NQR_line_MHz": 0.155}, "H15": {"Vzz_1e21_V_per_m2": 2.9, "asymmetry": 0.07, "isotope": "2H", "quadrupole_coupling_size_MHz": 0.2, "highest_NQR_line_MHz": 0.154}, "N1": {"Vzz_1e21_V_per_m2": -6.62, "asymmetry": 0.58, "isotope": "14N", "quadrupole_coupling_size_MHz": 3.27, "highest_NQR_line_MHz": 2.93}, "N2": {"Vzz_1e21_V_per_m2": -5.24, "asymmetry": 0.2, "isotope": "14N", "quadrupole_coupling_size_MHz": 2.59, "highest_NQR_line_MHz": 2.07}, "S1": {"Vzz_1e21_V_per_m2": 19.0, "asymmetry": 0.97, "isotope": "33S", "quadrupole_coupling_size_MHz": 31.9, "highest_NQR_line_MHz": 18.3}, "S2": {"Vzz_1e21_V_per_m2": -22.9, "asymmetry": 0.79, "isotope": "33S", "quadrupole_coupling_size_MHz": 38.5, "highest_NQR_line_MHz": 21.1}, "Br": {"Vzz_1e21_V_per_m2": 81.7, "asymmetry": 0.04, "Vzz_axis": "towards a neighbouring C", "isotope": "79Br", "quadrupole_coupling_size_MHz": 610, "highest_NQR_line_MHz": 305}}}, "ground_state": {"method": "r²SCAN+rVV10", "program": "dft", "energy_above_hull_meV_per_atom": 220, "magnetic_order": "none"}, "notes_on_the_results": {"notes": ["By Löwdin's projections, Br's p orbital along the axis of Vzz holds 1.15 electrons, and the two across it 1.93 each on average. These counts move charge from anions to cations, so they compare only between sites with like neighbours, and to about 0.03 electron. In our tests such counts followed large changes of a gradient, but not always those of about 10%.", "Where the asymmetry is near 1, Vzz's sign and axis say little."]}, "run_times": {"this_property": ["r²SCAN+rVV10 single point with electric field gradients (72 atoms, 60 k-points): 22 s on 16 vCPUs (AMD EPYC).", "r²SCAN+rVV10 single point (72 atoms, 60 k-points): 75 s on 16 vCPUs (Intel Xeon).", "Together these used 26 vCPU-minutes."]}}